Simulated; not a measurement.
{"formula": "Ti4Ni2Pt3", "space_group": "C2/m", "property": "electric field gradients and quadrupole couplings", "method": {"name": "r²SCAN", "program": "our DFT code", "known_error": "These runs use our DFT code's usual PAW data, as the ground state did."}, "notes": ["The gradients are for atoms at rest. Vzz is the tensor's principal value of largest size. A coupling is the size of eQVzz/h, for the isotope's tabulated quadrupole moment Q (Stone, IAEA, INDC(NDS)-0833, 2021). A site's number counts its element's sites in the structure's order.", "Spin–orbit coupling is left out, which can move the gradients at and beside Pt. In our tests it moved some heavy elements' by next to nothing, and Bi's in Bi₂Se₃ by over half.", "The gradients are those of the magnetic state, whose order, uneven filling of the orbitals or slight distortion can give a site a gradient or an asymmetry that the structure's symmetry forbids. Where it makes a site's atoms differ, the largest is given. An NQR line leaves out the hyperfine field of that order, which would split it.", "The remaining notes are on the crystal's structure and ground state.", "r²SCAN can give a metal moments that are too large, or that the real one lacks, and can choose the wrong order."], "caution": "Some of these results are doubtful; see the notes after them.", "values": {"sites": {"Ti1": {"Vzz_1e21_V_per_m2": -1.41, "asymmetry": 0.8, "isotope": "49Ti", "quadrupole_coupling_size_MHz": 8.4, "highest_NQR_line_MHz": 1.68}, "Ti2": {"Vzz_1e21_V_per_m2": -0.86, "asymmetry": 0.64, "isotope": "49Ti", "quadrupole_coupling_size_MHz": 5.16, "highest_NQR_line_MHz": 1.06}, "Ni": {"Vzz_1e21_V_per_m2": 2.02, "asymmetry": 0.11, "isotope": "61Ni", "quadrupole_coupling_size_MHz": 7.9, "highest_NQR_line_MHz": 3.96}, "Pt1": {"Vzz_1e21_V_per_m2": 9.0, "asymmetry": 0.25, "Vzz_axis": "along b"}, "Pt2": {"Vzz_1e21_V_per_m2": 6.86, "asymmetry": 1.0}}}, "structure": {"cell": {"a": 8.627, "b": 3.806, "c": 8.219, "beta": 105.27}, "sites": [["Ti", "4i", 0.0218, 0, 0.3351], ["Ti", "4i", 0.3307, 0, 0.1096], ["Ni", "4i", 0.3347, 0, 0.7838], ["Pt", "2a", 0, 0, 0], ["Pt", "4i", 0.3358, 0, 0.4315]], "relaxed_in": "r²SCAN", "starting_structure": "a calculated one from the Alexandria database"}, "ground_state": {"method": "r²SCAN", "program": "our DFT code", "energy_above_hull_meV_per_atom": 91, "magnetic_order": "antiferromagnetic", "kind_of_order_is_decided_in_this_method": false}, "notes_on_the_results": {"notes": ["By Löwdin's projections in our DFT code, Pt1's d orbitals hold 8.89 electrons, and dxy + dx²−y² − (dxz + dyz)/2 − dz² is −0.02, with z along the axis of Vzz; Pt2's d orbitals hold 8.92 electrons, and dxy + dx²−y² − (dxz + dyz)/2 − dz² is +0.01, with z along the axis of Vzz. These counts move charge from anions to cations, so they compare only between sites with like neighbours, and to about 0.03 electron. A positive imbalance makes Vzz more positive, but uneven p orbitals, which aren't counted, often outweigh it.", "The gradient at Pt1 and Pt2 is what is left of large parts that cancel.", "The gradient at Ni is less sure than the known error says. In our repeats of gradients over 0.3 × 10²¹ V/m² that passed our other checks, our DFT code's and VASP's sizes differed by over a quarter at 17 of 48 sites of Ni, against 4% of the sites of most other elements.", "At Ti1, Ti2 and Ni, a coarser mesh of k-points may change the gradient by up to a quarter, or by 0.04 × 10²¹ V/m² where it is small.", "We haven't compared a gradient at Pt1 and Pt2 with measurement, so the known error doesn't cover it.", "Where the asymmetry is near 1, Vzz's sign and axis say little.", "The remaining notes are on the crystal's structure and ground state.", "The magnetic order is undecided, since the lowest states are too close to rank with confidence."]}, "run_times": {"this_property": ["Our DFT code, r²SCAN single point with electric field gradients (18 atoms, 720 k-points, spin-polarised): 3.6 min on 16 vCPUs (Intel Xeon).", "Our DFT code, r²SCAN single point with electric field gradients on a coarser k-mesh as a check (18 atoms, 336 k-points, spin-polarised): 1.7 min on 16 vCPUs (Intel Xeon).", "Our DFT code, r²SCAN single point (18 atoms, 384 k-points, spin-polarised): 1.7 min on 16 vCPUs (AMD EPYC).", "Together these used 1.9 vCPU-hours."]}}